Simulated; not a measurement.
{"formula": "Sc6Sn2O", "space_group": "P-3m1", "property": "Bader charges", "method": {"name": "r²SCAN, with Bader's analysis of the density", "program": "our DFT code", "known_error": "In our tests on over 100 crystals, our DFT code's and VASP's mean charges of an element differed by 0.01 e in the median, and by about 0.3 e at most, in perchlorates, where our DFT code's match a calculation with all the electrons."}, "notes": ["A Bader charge is not an oxidation state: in a salt it's usually smaller, and in an alloy it also counts how the atoms share the space.", "Our own script averages the atoms' charges, and gives any maximum of the density on a bond between two like atoms of a non-metal or metalloid to those atoms.", "Electrons between the atoms, as in an electride, count as an atom's unless the density has a maximum there.", "The values leave out spin–orbit coupling.", "The remaining notes are on the crystal's structure and ground state.", "r²SCAN can give a metal moments that are too large, or that the real one lacks, and can choose the wrong order."], "caution": "The crystal's structure or ground state is in some doubt; see the notes after the results.", "values": {"mean_charges_e": {"Sc": 1.07, "Sn": -2.41, "O": -1.56}, "mean_basin_volumes_Å3": {"Sc": 14.7, "Sn": 39.4, "O": 12.4}, "electrons_outside_the_atoms_per_formula_unit": 0.03}, "structure": {"cell": {"a": 6.312, "c": 5.197}, "sites": [["Sc", "6i", 0.1662, 0.8338, 0.2519], ["Sn", "2d", "1/3", "2/3", 0.7468], ["O", "1a", 0, 0, 0]], "relaxed_in": "r²SCAN", "starting_structure": "a calculated one from the Alexandria database"}, "ground_state": {"method": "r²SCAN", "program": "our DFT code", "energy_above_hull_meV_per_atom": 6, "magnetic_order": "ferromagnetic", "kind_of_order_is_decided_in_this_method": false}, "notes_on_the_results": {"notes": ["The density has maxima away from the nuclei, whose 0.03 electrons per formula unit belong to no atom.", "The remaining notes are on the crystal's structure and ground state.", "The magnetic order is undecided, since the lowest states are too close to rank with confidence."]}, "run_times": {"this_property": ["Our DFT code, r²SCAN single point with Bader charges (9 atoms, 576 k-points, spin-polarised): 34 s on 16 vCPUs (AMD EPYC)."]}}